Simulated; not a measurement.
{"formula": "Sr4Y2Cu4Fe2O15", "space_group": "Fmmm", "property": "electric field gradients and quadrupole couplings", "method": {"name": "r²SCAN+U (U = 3 eV on Cu and 2.5 eV on Fe)", "program": "dft", "known_error": "In our tests on 74 crystals, none a known magnet or with a U, 83 quadrupole couplings lay typically 10% from the measured ones, but small ones can be far off, and in four salts with nearly degenerate d orbitals Fe's Mössbauer splittings were mostly 1.6 to 3 times too large."}, "notes": ["The gradients are for atoms at rest. Vzz is the tensor's principal value of largest size. A coupling is the size of eQVzz/h, for the isotope's tabulated quadrupole moment Q (Stone, IAEA, INDC(NDS)-0833, 2021). A site's number counts its element's sites in the structure's order.", "The gradients are those of the magnetic state, whose order, uneven filling of the orbitals or slight distortion can give a site a gradient or an asymmetry that the structure's symmetry forbids. Where it makes a site's atoms differ, the largest is given. An NQR line leaves out the hyperfine field of that order, which would split it.", "The remaining notes are on the crystal's structure and ground state.", "In our tests on ten oxides and oxychlorides of divalent Cu, the gap in r²SCAN with a U missed measured ones by 0.4 eV on average, and was from 1.0 too narrow to 0.4 too wide.", "r²SCAN+U can choose the wrong magnetic order, or give one to a crystal that really has none.", "Where Cu is beyond divalent, the gap and the moments can be false: r²SCAN with a U gave both to LaCuO₃, whose films are paramagnetic metals (Wang et al., arXiv:2504.07369, 2025)."], "caution": "The crystal's structure or ground state is in some doubt; see the notes after the results.", "structure": {"cell": {"a": 7.678, "b": 7.689, "c": 22.351}, "sites": [["Sr", "16m", 0, 0.2422, 0.0925], ["Y", "8c", 0, 0.25, 0.25], ["Cu", "16n", 0.2479, 0, 0.3232], ["Fe", "8g", 0.2421, 0, 0], ["O", "4a", 0, 0, 0], ["O", "8e", 0.25, 0.25, 0], ["O", "8i", 0, 0, 0.18], ["O", "8i", 0, 0, 0.309], ["O", "16j", 0.25, 0.25, 0.1857], ["O", "16n", 0.2143, 0, 0.4206]], "relaxed_in": "r²SCAN+U (U = 3 eV on Cu and 2.5 eV on Fe)", "starting_structure": "a calculated one from the Materials Project"}, "values": {"sites": {"Sr": {"Vzz_1e21_V_per_m2": 2.56, "asymmetry": 0.15, "isotope": "87Sr", "quadrupole_coupling_size_MHz": 18.9, "highest_NQR_line_MHz": 3.15}, "Y": {"Vzz_1e21_V_per_m2": -5.16, "asymmetry": 0.62}, "Cu": {"Vzz_1e21_V_per_m2": -10.1, "asymmetry": 0.01, "Vzz_axis": "along c", "isotope": "63Cu", "quadrupole_coupling_size_MHz": 53.9, "highest_NQR_line_MHz": 26.9}, "Fe": {"Vzz_1e21_V_per_m2": -6.51, "asymmetry": 0.49}, "O1": {"Vzz_1e21_V_per_m2": 9.34, "asymmetry": 0.27, "isotope": "17O", "quadrupole_coupling_size_MHz": 5.78, "highest_NQR_line_MHz": 1.71}, "O2": {"Vzz_1e21_V_per_m2": 12.2, "asymmetry": 0.56, "isotope": "17O", "quadrupole_coupling_size_MHz": 7.52, "highest_NQR_line_MHz": 2.14}, "O3": {"Vzz_1e21_V_per_m2": 9.35, "asymmetry": 0.25, "isotope": "17O", "quadrupole_coupling_size_MHz": 5.79, "highest_NQR_line_MHz": 1.71}, "O4": {"Vzz_1e21_V_per_m2": 9.52, "asymmetry": 0.25, "isotope": "17O", "quadrupole_coupling_size_MHz": 5.89, "highest_NQR_line_MHz": 1.75}, "O5": {"Vzz_1e21_V_per_m2": 9.4, "asymmetry": 0.23, "isotope": "17O", "quadrupole_coupling_size_MHz": 5.82, "highest_NQR_line_MHz": 1.73}, "O6": {"Vzz_1e21_V_per_m2": 8.48, "asymmetry": 0.57, "isotope": "17O", "quadrupole_coupling_size_MHz": 5.25, "highest_NQR_line_MHz": 1.49}}}, "ground_state": {"method": "r²SCAN+U", "program": "dft", "energy_above_hull_meV_per_atom": 36, "magnetic_order": "antiferromagnetic"}, "notes_on_the_results": {"notes": ["Among the atoms of Cu, Vzz lies along 2 different directions.", "By Löwdin's projections, Cu's d orbitals hold 9.30 electrons, and dxy + dx²−y² − (dxz + dyz)/2 − dz² is −0.53, with z along the axis of Vzz. These counts move charge from anions to cations, so they compare only between sites with like neighbours, and to about 0.03 electron. A positive imbalance makes Vzz more positive, but uneven p orbitals, which aren't counted, often outweigh it.", "The remaining notes are on the crystal's structure and ground state.", "The electrons with a U may settle in several states, and this is the lowest that a search found in this cell."]}, "run_times": {"this_property": ["r²SCAN+U single point with electric field gradients (27 atoms, 128 k-points, spin-polarised): 84 s on 16 vCPUs (AMD EPYC).", "r²SCAN+U single point (27 atoms, 128 k-points, spin-polarised): 1.8 min on 16 vCPUs (AMD EPYC).", "Together these used 51 vCPU-minutes."]}}